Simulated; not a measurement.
{"formula": "RbInUCl6", "space_group": "P-31c", "property": "magnetic ground state among collinear orders", "method": {"name": "r²SCAN+U (U = 1 eV on uranium)", "program": "dft", "known_error": "On oxides and halides of Ce and uranium we have tested it on only two measured magnets, which are too few to give its error."}, "notes": ["The moments are spins alone, and a site's is that within a sphere whose radius is about 0.4 of its atom's shortest bond.", "The values with spin–orbit coupling rest on a further run, with no atom moved and the spins started along c. All the others leave it out. A small change in an actinide's spin doesn't show that the coupling matters little.", "The moments on uranium are the spins alone, without the orbital moment, which opposes the spin and is usually as large or larger. The real moments on uranium, and their order, may be quite different, or they may vanish.", "This is the lowest state found from six collinear starts.", "In our tests on UO₂, CeO₂ and CeF₃, the gap in r²SCAN+U was about 1 to 3 eV too narrow (against the measured gaps in Chen and Kaltsoyannis, J. Phys. Chem. C 126, 11426, 2022; Lukens et al., Chemical Science, 2023; and Itoh et al., Journal of Luminescence, 2009).", "With spin–orbit coupling a gap in r²SCAN+U is usually too narrow, so it needn't be nearer the real one than the gap without."], "caution": "Some of these results are doubtful; see the notes after them.", "structure": {"cell": {"a": 7.784, "c": 12.698}, "sites": [["Rb", "2b", 0, 0, 0], ["In", "2c", "1/3", "2/3", 0.25], ["U", "2d", "2/3", "1/3", 0.25], ["Cl", "12i", 0.0505, 0.3924, 0.6313]], "relaxed_in": "r²SCAN+U (U = 1 eV on uranium)", "starting_structure": "a calculated one from the Alexandria database"}, "values": {"magnetic_order": "ferromagnetic", "kind_of_order_is_decided_in_this_method": false, "net_moment_μB_per_formula_unit": 2.0, "magnetisation_T": 0.07, "site_moments_μB": {"U": 1.89}, "with_spin_orbit": {"sizes_of_spin_moments_μB": {"U": 1.78}, "net_spin_moment_μB_per_formula_unit": 1.9}, "without_it_on_the_same_k_points": {"sizes_of_spin_moments_μB": {"U": 1.89}, "net_spin_moment_μB_per_formula_unit": 2.0}}, "ground_state": {"method": "r²SCAN+U", "program": "dft", "energy_above_hull_meV_per_atom": 73}, "notes_on_the_results": {"notes": ["The magnetic order is undecided, since the lowest states are too close to rank with confidence. One of them has opposed spins and no net moment, and the values are for another. The spins lie 7.8 Å or more apart and hardly couple, so they would be paramagnetic at all but the lowest temperatures.", "The electrons with a U may settle in several states, and this is the lowest that a search found in this cell."]}}